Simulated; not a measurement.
{"material": "amorphous SiO₂/largely crystalline HfO₂ with an oxide layer of 75% Pr and 25% Sr", "family": "dipole layers between amorphous silica and largely crystalline hafnia", "design": {"dopant": "Sr", "codopant": "Pr", "share": 75}, "added_cations_1e14_per_cm2": {"Pr": 5.44, "Sr": 1.81}, "method": "Learned potentials made this structure. NEP89 quenched the two films, and PET-MAD relaxed them, and then, with every mass set to 25 u, melted the middle of the stack at 5000 K, held it at 3200 K for 4.5 ps, cooled it to 1400 K in 9 ps and then to 100 K, and relaxed it. r²SCAN in our DFT code at 500 eV (PAW, Γ point, dipole correction) then relaxed it for up to 12 steps, towards 0.12 eV/Å. Atoms tagged 0 stayed where the potentials put them, and those tagged 2 moved as one body. The undoped stacks' and crystalline oxides' values were calculated beforehand in our DFT code, with the same PAW files. A threshold shift is the vacuum step of a blank, which is the same stack with a layer of HfO₂, less this stack's. The learned potential is poor for open 4f shells, so it melted La in place of Pr, and only the DFT relaxation tells the two apart. There Pr is trivalent, with its 4f electrons held in the core, so their levels are left out of the gap.", "check_against_measurements": "This method missed its check: for six elements, differences between mean shifts were 0.32 V off, where 0.25 was allowed and predicting no change gives 0.44. That supports a large change's direction, and not its size. The other quantities are unchecked. No measured shift was compared for Pr. Measured with Sr alone, in other stacks: the most negative of five caps of unknown dose (Kirsch et al., Applied Physics Letters, 2008), whose shifts were 0.25 to 0.6 V in size (Sivasubramani et al., VLSI Symposium 2007).", "limits": "There is no silicon channel, gate metal or fixed charge, and the layer was put at the interface by hand. The potentials have no explicit long-range electrostatics. PET-MAD's energies favour large dipoles more than r²SCAN's do, so it probably exaggerates differences between layers. The slab's free faces can set its gap. The melt's height is fixed by an assumed volume for each oxide, which the added thickness mostly repeats.", "note": "This is one small glass. Its step scatters from glass to glass by 0.6 to 1.2 V, depending on the layer, so only the mean of many is a prediction. A state's shares are as our DFT code divides it among the atoms, and another division would give other shares.", "caution": "Some of these results are doubtful; see the notes after them.", "zero_of_the_shifts": "The blank only adds HfO₂ to HfO₂, which should shift nothing, yet its vacuum step lies 0.26 ± 0.05 V from that of the stack with no layer, for an unknown cause. So the zero of these shifts is unsure by about that much, and those from the blank were mostly more negative than the measured ones.", "threshold_shift_of_all_cells_V": {"mean": -0.801, "standard_error": 0.067, "cells": 128, "mean_from_the_stack_with_no_layer": -0.536}, "r2SCAN": {"vacuum_step_hafnia_less_silica_eV": -1.315, "slab_gap_eV": 4.268, "highest_filled_state_shares": {"O": 0.92, "Si": 0.0, "Hf": 0.01, "Sr": 0.0, "Pr": 0.06}, "lowest_empty_state_shares": {"O": 0.52, "Si": 0.01, "Hf": 0.39, "Sr": 0.02, "Pr": 0.06}, "threshold_shift_V": -0.278, "largest_force_left_eV_per_angstrom": 0.066, "dopants": {"Pr": {"effective_coordination_number": 5.74, "oxygen_bond_angstrom": 2.431, "share_of_its_oxygens_on_Si": 0.38, "share_of_its_oxygens_on_Hf": 0.58}, "Sr": {"effective_coordination_number": 3.93, "oxygen_bond_angstrom": 2.527, "share_of_its_oxygens_on_Si": 0.6, "share_of_its_oxygens_on_Hf": 0.3}}, "Si_O_Si_bridges": 43, "oxygens_on_one_Si": 10, "O_O_bonds": 0}, "structure_from_the_learned_potentials": {"cell_angstrom": [10.5, 10.5, 29.0], "elements": "O O O Si O Si O Si O O O Si Si O Si O Si O O Si O O O Si Si O O O Si Si O Si O Si O Si O Si O Si O O Si O Si O O O O Si O O O O O O O O O O Si O Si O Si O O O O O Si O O O O O Hf O Hf Hf Hf Hf O O O O Hf O O Hf O O Hf O O Hf O O Hf O O O Hf O O O O Hf O Hf Hf O O O Hf O Hf O Hf O Hf O O Hf O O O O O O O O O O Hf Hf O Hf O Hf O O Hf O O Sr O Pr O O Pr Pr O Pr O O O Pr Sr O O O Pr", "tags": "0001011001011100000101101101110001101010100110110100101011000011010100011111211122112121222222122211211121212212221112121112222121121121221221121111111111111111111", "positions_angstrom": [[5.747, 2.725, 7.598], [1.735, 3.892, 5.629], [0.318, 4.396, 7.776], [5.931, 3.485, 9.056], [6.294, 5.914, 7.458], [4.706, 1.907, 11.352], [1.423, 3.829, 10.159], [0.259, 4.372, 6.149], [9.318, 0.576, 5.368], [8.074, 5.209, 12.278], [5.131, 6.697, 5.362], [10.458, 8.464, 11.95], [0.604, 4.95, 9.285], [0.733, 1.867, 11.856], [8.843, 1.992, 6.028], [10.344, 5.91, 5.745], [7.461, 5.685, 8.56], [9.013, 8.357, 6.008], [1.593, 8.544, 7.732], [5.408, 9.598, 11.48], [6.5, 4.325, 5.407], [5.486, 8.929, 9.973], [9.993, 10.032, 12.174], [5.953, 2.95, 6.009], [1.594, 7.918, 9.26], [3.139, 6.846, 15.138], [3.918, 0.04, 8.595], [9.832, 5.328, 10.25], [8.668, 6.114, 11.089], [4.224, 8.948, 8.943], [9.634, 3.344, 5.538], [9.035, 6.769, 6.21], [1.346, 0.962, 8.4], [1.723, 3.189, 11.634], [7.186, 0.69, 14.187], [6.416, 5.857, 5.829], [0.598, 8.461, 10.418], [2.049, 9.017, 6.249], [5.581, 2.198, 10.037], [10.226, 0.905, 8.431], [7.447, 6.455, 10.019], [4.352, 7.884, 7.701], [3.193, 3.701, 6.358], [1.456, 6.317, 9.115], [4.57, 6.084, 15.313], [0.735, 9.336, 5.392], [3.047, 8.307, 9.863], [5.819, 2.176, 12.578], [9.304, 1.963, 7.597], [7.132, 1.133, 12.665], [8.743, 6.346, 7.782], [9.842, 10.011, 7.704], [1.315, 4.102, 12.888], [4.4, 3.028, 5.444], [4.314, 0.336, 11.459], [3.531, 5.275, 6.838], [5.131, 4.694, 9.706], [3.343, 2.762, 11.703], [7.236, 1.981, 5.693], [2.794, 10.474, 6.357], [9.833, 9.723, 6.104], [7.792, 6.409, 5.254], [9.905, 0.994, 11.519], [8.603, 1.777, 12.226], [3.943, 6.858, 6.465], [9.691, 0.958, 9.939], [7.516, 4.09, 8.877], [6.846, 10.368, 11.703], [2.828, 7.73, 5.651], [3.059, 2.506, 7.48], [2.815, 0.906, 7.709], [9.12, 0.246, 19.65], [0.615, 2.579, 18.023], [7.555, 8.151, 18.095], [9.569, 5.614, 15.29], [9.284, 5.542, 19.415], [0.538, 5.583, 23.315], [6.111, 10.112, 16.493], [7.519, 1.205, 16.066], [0.532, 1.4, 19.666], [2.289, 8.247, 22.211], [7.537, 5.583, 23.315], [9.202, 2.407, 15.487], [2.088, 9.268, 16.265], [7.539, 6.836, 21.732], [2.304, 0.247, 19.909], [9.287, 8.246, 22.214], [5.838, 2.77, 20.037], [7.536, 4.112, 21.928], [5.784, 2.996, 22.217], [0.537, 9.362, 21.928], [9.286, 4.435, 23.743], [7.539, 0.331, 23.321], [7.535, 1.585, 21.74], [9.312, 7.981, 20.055], [0.538, 0.33, 23.322], [5.792, 9.684, 23.743], [2.287, 4.433, 23.745], [2.216, 3.847, 18.075], [2.258, 2.75, 20.001], [7.54, 9.364, 21.924], [7.564, 2.466, 17.901], [7.515, 6.577, 19.461], [8.835, 10.169, 16.634], [5.782, 1.628, 23.694], [6.008, 0.264, 19.514], [2.286, 6.876, 23.683], [0.563, 6.53, 19.481], [5.787, 6.878, 23.685], [4.036, 5.583, 23.313], [5.869, 3.912, 17.799], [4.034, 4.11, 21.925], [9.285, 9.682, 23.746], [9.289, 1.626, 23.694], [2.304, 9.294, 18.386], [0.617, 10.494, 18.106], [5.648, 9.271, 18.252], [2.285, 1.623, 23.696], [9.395, 9.274, 18.367], [5.785, 4.438, 23.739], [4.046, 1.435, 19.596], [5.652, 5.446, 19.38], [2.165, 3.224, 16.106], [2.285, 2.993, 22.22], [0.537, 6.835, 21.73], [4.038, 6.836, 21.73], [2.29, 9.681, 23.741], [6.043, 2.748, 16.016], [9.29, 6.876, 23.687], [4.85, 5.188, 13.986], [0.437, 7.926, 17.976], [0.537, 1.583, 21.738], [2.497, 5.431, 19.488], [2.22, 7.968, 20.023], [9.285, 2.995, 22.219], [4.079, 6.659, 19.664], [4.034, 1.584, 21.738], [5.79, 8.247, 22.211], [7.355, 5.383, 17.573], [4.04, 0.33, 23.321], [4.042, 9.363, 21.927], [9.321, 2.721, 20.13], [7.589, 1.628, 19.725], [0.537, 4.11, 21.928], [3.108, 0.894, 14.758], [7.81, 7.385, 15.758], [3.93, 0.014, 18.071], [4.142, 9.331, 14.959], [0.729, 8.001, 13.275], [4.536, 5.03, 16.607], [9.584, 4.013, 13.649], [9.361, 4.172, 17.343], [9.134, 7.519, 11.748], [4.081, 3.004, 14.78], [0.871, 5.378, 17.655], [4.071, 2.89, 18.152], [5.058, 8.551, 12.631], [1.081, 1.096, 15.933], [5.392, 6.057, 11.677], [4.027, 7.957, 18.092], [5.585, 7.327, 15.504], [5.807, 7.973, 20.058], [1.02, 7.136, 15.53]]}, "structure_after_r2SCAN": {"cell_angstrom": [10.5, 10.5, 29.0], "elements": "O O O Si O Si O Si O O O Si Si O Si O Si O O Si O O O Si Si O O O Si Si O Si O Si O Si O Si O Si O O Si O Si O O O O Si O O O O O O O O O O Si O Si O Si O O O O O Si O O O O O Hf O Hf Hf Hf Hf O O O O Hf O O Hf O O Hf O O Hf O O Hf O O O Hf O O O O Hf O Hf Hf O O O Hf O Hf O Hf O Hf O O Hf O O O O O O O O O O Hf Hf O Hf O Hf O O Hf O O Sr O Pr O O Pr Pr O Pr O O O Pr Sr O O O Pr", "tags": "0001011001011100000101101101110001101010100110110100101011000011010100011111211122112121222222122211211121212212221112121112222121121121221221121111111111111111111", "positions_angstrom": [[5.747, 2.725, 7.598], [1.735, 3.892, 5.629], [0.318, 4.396, 7.776], [5.956, 3.471, 9.043], [6.294, 5.914, 7.458], [4.826, 1.795, 11.248], [1.523, 3.799, 10.016], [0.259, 4.372, 6.149], [9.318, 0.576, 5.368], [8.244, 5.328, 12.294], [5.131, 6.697, 5.362], [10.534, 8.507, 11.875], [0.678, 4.971, 9.254], [0.851, 1.983, 11.837], [8.843, 1.992, 6.028], [10.344, 5.91, 5.745], [7.461, 5.685, 8.56], [9.013, 8.357, 6.008], [1.593, 8.544, 7.732], [5.689, 9.558, 11.265], [6.5, 4.325, 5.407], [5.625, 8.901, 9.773], [10.2, 10.1, 12.189], [5.953, 2.95, 6.009], [1.67, 7.921, 9.245], [3.869, 6.675, 14.714], [3.918, 0.04, 8.595], [9.934, 5.392, 10.252], [8.746, 6.202, 11.059], [4.264, 8.96, 8.91], [9.634, 3.344, 5.538], [9.035, 6.769, 6.21], [1.346, 0.962, 8.4], [1.925, 3.236, 11.494], [7.472, 0.442, 13.84], [6.416, 5.857, 5.829], [0.649, 8.49, 10.356], [2.049, 9.017, 6.249], [5.696, 2.135, 9.953], [10.226, 0.905, 8.431], [7.488, 6.453, 10.013], [4.352, 7.884, 7.701], [3.193, 3.701, 6.358], [1.556, 6.319, 9.097], [5.234, 5.826, 15.028], [0.735, 9.336, 5.392], [3.113, 8.325, 9.866], [5.986, 2.074, 12.432], [9.304, 1.963, 7.597], [7.325, 1.086, 12.409], [8.743, 6.346, 7.782], [9.842, 10.011, 7.704], [1.591, 4.292, 12.632], [4.4, 3.028, 5.444], [4.512, 0.214, 11.346], [3.531, 5.275, 6.838], [5.132, 4.652, 9.696], [3.466, 2.648, 11.538], [7.236, 1.981, 5.693], [2.794, 10.474, 6.357], [9.833, 9.723, 6.104], [7.792, 6.409, 5.254], [10.068, 1.045, 11.497], [8.745, 1.866, 12.076], [3.943, 6.858, 6.465], [9.77, 0.94, 9.946], [7.516, 4.09, 8.877], [7.092, 10.41, 11.329], [2.828, 7.73, 5.651], [3.059, 2.506, 7.48], [2.815, 0.906, 7.709], [9.821, -0.095, 19.05], [1.314, 2.311, 17.487], [8.317, 7.842, 17.501], [10.107, 5.47, 14.976], [10.054, 5.25, 18.922], [1.289, 5.299, 22.732], [6.944, 9.825, 16.066], [8.256, 0.966, 15.608], [1.248, 1.123, 19.092], [3.04, 7.964, 21.627], [8.288, 5.3, 22.732], [9.86, 2.168, 14.953], [2.697, 8.98, 15.751], [8.289, 6.552, 21.148], [3.054, -0.044, 19.332], [10.038, 7.963, 21.63], [6.577, 2.496, 19.399], [8.286, 3.828, 21.344], [6.535, 2.712, 21.634], [1.287, 9.079, 21.344], [10.036, 4.152, 23.159], [8.289, 0.048, 22.738], [8.286, 1.302, 21.156], [10.076, 7.703, 19.476], [1.288, 0.047, 22.738], [6.543, 9.401, 23.159], [3.038, 4.15, 23.161], [2.94, 3.579, 17.526], [3.0, 2.457, 19.428], [8.291, 9.081, 21.341], [8.381, 2.121, 17.398], [8.263, 6.273, 18.907], [9.646, 9.9, 15.986], [6.533, 1.344, 23.11], [6.689, -0.039, 19.0], [3.036, 6.592, 23.099], [1.3, 6.249, 18.947], [6.538, 6.595, 23.102], [4.787, 5.3, 22.73], [6.61, 3.596, 17.465], [4.784, 3.827, 21.342], [10.036, 9.399, 23.162], [10.04, 1.342, 23.11], [3.022, 9.009, 17.831], [1.334, 10.215, 17.573], [6.411, 8.926, 17.753], [3.035, 1.34, 23.112], [10.123, 8.952, 17.751], [6.535, 4.154, 23.156], [4.758, 1.099, 18.992], [6.37, 5.153, 18.988], [2.733, 3.038, 15.582], [3.036, 2.71, 21.637], [1.288, 6.552, 21.146], [4.788, 6.552, 21.146], [3.04, 9.398, 23.157], [6.856, 2.578, 15.622], [10.04, 6.593, 23.104], [5.394, 4.824, 13.754], [1.177, 7.636, 17.419], [1.288, 1.3, 21.155], [3.214, 5.143, 18.971], [2.963, 7.687, 19.46], [10.036, 2.712, 21.636], [4.797, 6.347, 19.081], [4.785, 1.301, 21.154], [6.541, 7.964, 21.628], [8.063, 4.987, 17.251], [4.79, 0.047, 22.737], [4.792, 9.08, 21.343], [10.053, 2.395, 19.566], [8.335, 1.249, 19.171], [1.288, 3.827, 21.344], [3.749, 0.636, 14.37], [8.533, 7.549, 14.795], [4.671, -0.316, 17.451], [4.809, 9.097, 14.727], [0.758, 7.913, 13.165], [5.117, 4.822, 16.374], [9.877, 3.956, 13.317], [10.08, 3.92, 16.869], [9.135, 7.672, 11.661], [4.79, 2.697, 14.64], [1.604, 5.126, 17.118], [4.752, 2.498, 17.497], [5.501, 8.484, 12.427], [1.675, 0.832, 15.407], [5.462, 5.994, 11.656], [4.758, 7.674, 17.518], [6.347, 6.995, 15.126], [6.56, 7.68, 19.485], [1.676, 6.807, 15.128]]}, "notes_on_the_results": {"known_limit": "Where our DFT code holds a lanthanide's 4f shell in the core, it uses pslibrary's PAW files with an added f projector. That projector was set by agreement with VASP, so a repeat in VASP isn't wholly independent. "}, "run_times": ["melt and quench of 2 cells with the learned potential PET-MAD, 64 runs (163 atoms): 2,326 to 5,967 s each on 4 vCPUs (AMD EPYC, Intel Xeon).", "r²SCAN relaxation in our DFT code, 128 runs (163 atoms): 181 to 1,067 s each on 16 vCPUs (AMD EPYC, Intel Xeon).", "HSE06 single point in our DFT code, 4 runs (163 atoms): 485 to 1,467 s each on 16 vCPUs (AMD EPYC, Intel Xeon)."]}